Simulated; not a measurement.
{"formula": "AgBiCr2O8", "space_group": "I-4", "property": "point defect", "of": {"defect": "Ag vacancy"}, "method": {"name": "HSE06 supercell at one k-point, with the atoms held where r²SCAN left them after a search in PBEsol, and corrected for its size", "program": "VASP 6.6.1, with our DFT code for the band gap and the permittivities, and pydefect 0.10.1 for the correction"}, "notes": ["Only the nearest neighbours are listed, so longer bonds may be left out.", "In such a compound of Bi and Cr, HSE06's gap may be too wide as well as too narrow, and the levels' depths err with it.", "The remaining notes are on the crystal's structure and ground state.", "The gap in r²SCAN is typically 20 to 30% too narrow, by our tests.", "With spin–orbit coupling a gap in r²SCAN is usually too narrow, so it needn't be nearer the real one than the gap without."], "caution": "Some of these results are doubtful; see the notes after them.", "values": {"host_band_gap_eV": 2.54, "stable_charges": [1, -1], "further_charges_may_be_stable": true, "transition_levels": [{"charges": "+1/-1", "above_valence_band_eV": 0.64, "below_conduction_band_eV": 1.9}]}, "structure": {"cell": {"a": 5.069, "c": 11.626}, "sites": [["Ag", "2a", 0, 0, 0], ["Bi", "2c", 0, 0.5, 0.25], ["Cr", "2b", 0, 0, 0.5], ["Cr", "2d", 0, 0.5, 0.75], ["O", "8g", 0.1232, 0.2398, 0.4201], ["O", "8g", 0.1295, 0.7435, 0.8259]], "relaxed_in": "r²SCAN", "starting_structure": "a measured one from the Crystallography Open Database"}, "ground_state": {"method": "r²SCAN", "program": "our DFT code", "energy_above_hull_meV_per_atom": 0, "magnetic_order": "none"}, "notes_on_the_results": {"notes": ["By its imaginary polar vibration the perfect crystal would distort at 0 K, and these numbers are for the undistorted form.", "Charges from +1 to −1 were calculated, in a supercell of 60 atoms whose images lie 9.9 Å apart. There, at one mean-value k-point, away from Γ, VASP relaxed eight defect structures with PBEsol, and then, with r²SCAN, the best at each charge that the defect held. A relaxation stops, often at its first step in the second functional, once it is predicted to gain under 4 meV more in the first or 8 meV in the second, and that gain is counted. One that runs out of steps may have up to 50 meV left. The size correction (after Kumagai and Oba) uses a static permittivity taken as 139 to over 200 by axis. In our DFT code's perturbation theory with r²SCAN a polar vibration is imaginary, at 24i cm⁻¹, so the crystal has no static permittivity of its own, and that vibration is taken as real and very soft.", "VASP then ran HSE06 on three of the defect's structures and on the perfect cell, with the atoms held. Those are the states that were stable in r²SCAN or might become so, and the hybrid hasn't tested any other charge. The valence-band top is the perfect cell's highest level, moved by r²SCAN's step from its k-point to the true top, and the gap of 2.5 eV is HSE06's by our DFT code. These values leave out spin–orbit coupling, which narrows the ground state's gap by 0.21 eV.", "As the Fermi level rises through the gap, the defect's charge goes from +1 to −1. (+1/−1) lies 0.64 eV above the valence-band top and 1.90 eV below the conduction-band bottom. It takes more than one electron at once (negative U), and there the charge 0 lies 0.23 eV higher.", "Counting from the valence-band top, the study from r²SCAN's energies, in the same gap, has (+1/−1) at 0.52 eV.", "At a charge of −1, its 8 nearest O (at first 2.50 Å away) move about 0.05 Å outwards. At a charge of +1, one O atom nearby moves 1.2 Å, and then has 1 O at 1.44 Å.", "At a charge of +1, HSE06 leaves a force of 1.3 eV/Å, net of any in the perfect cell, on an atom, so that state might gain up to some tenths of an eV by relaxing.", "The study in r²SCAN has these doubts, which the hybrid hasn't tested. With the Fermi level at the valence-band top, Bi on Ag's site and a distant vacancy of Bi together cost 1.6 eV less, so there this vacancy may turn into such a pair."], "on_the_method": {"known_error": "This sort of defect wasn't checked systematically, but donors' levels deeper than 0.1 eV were 0.3 eV from measured ones on average, and anion vacancies' 0.5 eV."}}, "run_times": {"this_property": ["Our DFT code, r²SCAN single point (12 atoms, 75 k-points): 8 s on 4 vCPUs (Intel Xeon).", "Our DFT code, HSE06 single point with band energies (12 atoms, 75 k-points, bands at 5 k-points): 2.1 min on 16 vCPUs (Intel Xeon).", "Our DFT code, r²SCAN single point with band energies (12 atoms, 128 k-points, bands at 4 k-points): 11 s on 4 vCPUs (Intel Xeon).", "Our DFT code, r²SCAN DFPT Γ-point phonons, permittivity and Born charges with their ground state (12 atoms, 128 k-points, further k-points of its own for the field's response): 30 s on 16 vCPUs (AMD EPYC).", "Our DFT code, r²SCAN DFPT Γ-point phonons with their ground state (12 atoms, 432 k-points): 62 s on 16 vCPUs (AMD EPYC).", "pydefect, finite-size charge corrections, 14 runs: 2 to 5 s each on 4 vCPUs, summing to 37 s.", "Its runs, timed or not, include those on the perfect crystal, and the semilocal search for the defect's structures."]}}